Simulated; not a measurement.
{"formula": "Rb4Ag2BiAs", "space_group": "Amm2", "property": "band gap", "method": {"name": "HSE06, without phonons or spin–orbit coupling, but for the values that name the coupling", "program": "dft", "known_error": "In our tests on 56 compounds of Tl, Pb or Bi, HSE06 without spin–orbit coupling missed the measured gap by 0.5 eV on average, and was usually too wide."}, "notes": ["HSE06's band edges were sought on its k-mesh, at points where the ground state's bands lie at or near their edges, and where its own levels pointed to a narrower gap. So a place that symmetry doesn't fix is usually taken from those bands, and is only rough.", "The change that spin–orbit coupling makes to the gap is from HSE06 made self-consistent with it.", "In our tests on 16 gaps under 4 eV, HSE06 with the coupling was 0.2 eV narrower than measured on average, and it can be 1 eV narrower in an ionic crystal.", "Coordinates of k are in the reciprocal axes of the conventional cell."], "structure": {"cell": {"a": 6.39, "b": 10.737, "c": 8.242}, "sites": [["Rb", "4d", 0, 0.1637, 0], ["Rb", "4e", 0.5, 0.1773, 0.2958], ["Ag", "4c", 0.2684, 0, 0.6716], ["Bi", "2a", 0, 0, 0.4085], ["As", "2b", 0.5, 0, 0.9218]], "relaxed_in": "r²SCAN+rVV10", "starting_structure": "a calculated one from the Open Quantum Materials Database"}, "values": {"band_gap_eV": 1.56, "gap_type": "indirect, but nearly direct", "valence_top_at": "near k = (0.2, 0, 0)", "conduction_bottom_at": "Γ", "least_direct_gap_eV": 1.57, "least_direct_gap_at": "Γ", "band_gap_with_spin_orbit_eV": 1.33, "gap_type_with_spin_orbit": "indirect", "least_direct_gap_with_spin_orbit_eV": 1.4}, "ground_state": {"method": "r²SCAN+rVV10", "program": "dft", "energy_above_hull_meV_per_atom": 7, "band_gap_eV": 1.3, "band_gap_with_spin_orbit_eV": 1.15, "magnetic_order": "none"}, "notes_on_the_results": {"notes": ["At their nearest, the two edges' k-points lie 0.20 Å⁻¹ apart."]}, "run_times": {"this_property": ["HSE06 single point with band energies, 2 runs (8 atoms): 15 s (3×3×3 k-mesh, bands at 2 k-points) and 42 s (75 k-points, bands at 4 k-points) on 16 vCPUs (Intel Xeon).", "HSE06+SOC single point with band energies (8 atoms, 3×3×3 k-mesh, bands at 2 k-points): 2.5 min on 16 vCPUs (Intel Xeon).", "Together these used 55 vCPU-minutes."]}}